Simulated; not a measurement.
{"film": "amorphous In–Ga–Zn oxide (In:Ga:Zn = 10:1:1)", "defect": "an added H₂ molecule", "series": "H₂ molecules in amorphous In–Ga–Zn oxide (In:Ga:Zn = 10:1:1), from site to site", "method": "Plane-wave PAW DFT in our DFT code, at the one k-point (¼, ¼, ¼) and at the film's own fixed lattice. r²SCAN found the structures, with the middle of a smooth cutoff at 330 eV in the searches and then at 540 eV. HSE06, DD-PBE0 and HISS are single points at those structures, at 510 eV. DD-PBE0 has 1/ε∞ = 0.25 of exact exchange, by the film's calculated ε∞, and HISS is a double range-separated hybrid. An even number of electrons was relaxed without spin, and then tested for a lower magnetic state in r²SCAN, but in the hybrids only at saddles with a narrow gap. \"HSE06, relaxed\" is no single point, but has each structure converged again in HSE06. At each charge DFT relaxed starting structures about the site, and for a full shell that stayed there a learned potential proposed more. The lowest form at the site was taken, which needn't be the lowest in the cell. Where hops were searched, it then settled, step by step, into any lower minimum that it reaches with its electrons kept, either over less than 0.2 eV or, if that minimum is no hop away, by a way no higher than its lowest hop. Values are for the settled form unless they say otherwise. Only intact H₂ was searched, and a split pair may lie lower. Its turning is treated as a harmonic vibration, which is crude in a wide void. A formation energy has the Fermi level at the conduction edge, counts O from ½O₂ and H from ½H₂ at rest, and has Kumagai and Oba's correction for a charge's images. A level (q/q′) is the Fermi level at which those charges tie. Levels are counted from the same method's conduction edge in the perfect cell, with its atoms at rest, so a negative one is in the gap and a positive one in the band. That edge is at Γ, from a 2×2×2 mesh. Electrons that spread over more than a quarter of the atoms are the band's, and give no value. Atoms' shares and charges, lengths and harmonic wavenumbers are r²SCAN's. A free energy adds the ideal gas and three modes for each atom that comes or goes, and no other change in the film's vibrations or edges. To see whether the glass itself had relaxed, each full shell's form was undone, with any missing O put back in the best of up to 25 holes. A form one hop away wasn't, and may include such a gain. It's the end of one of the lowest few hops, and others may end lower. In, Ga and Zn count as bonded to O within 2.65, 2.35 and 2.5 Å, and to H within 2.45, 2.2 and 2.25. A bond to O is broken or made if it passes that by 0.15 Å on both sides. Coordinates are in Å from the O, the vacant site, the H or the middle of two H.", "film's_making": "The film is modelled by 7 cubic, periodic and stoichiometric cells of 177 atoms, with no surface and no hydrogen of their own. A learned potential cooled each from a melt, at 30 K/ps from 1,900 to 700 K, at no pressure. Most compositions were cooled more slowly, but those like this one then tend to crystallise. 1 more of this film's cells was dropped for beginning to crystallise. r²SCAN relaxed the cells to zero pressure, though a cube keeps a shear stress of about 1 GPa, and aged them: it put a vacancy (neutral, and +2) or a proton at each O, or a hydride beside each metal atom, relaxed, undid that and relaxed again, and kept any form that was over 0.04 eV lower with no O–O or metal–metal bond. A wider search can still find lower ones. A sputtered or ALD film isn't made so, and its structure may differ.", "known_errors": "At 34 sites r²SCAN's search was repeated with twice the effort and another seed. Of their 60 forms, 49 kept their energy within 0.05 eV. Seven came out lower, by up to 0.4 eV (about 30% of r²SCAN's gap), and four higher, by up to 0.75. Forms in five compositions were relaxed again in cells eight times as large, in r²SCAN at the lower cutoff and with no new search. Some bare vacancies then gave their electrons to the band, and fell by 0.4 to 1.5 eV (30% of r²SCAN's gap or more), so the small cell can hold forms that a film wouldn't. They were all three neutral ones whose filled level lay within 0.3 eV of the conduction edge, three of 13 from there to 0.7, and seven of nine at +1 within 0.6, but none of 13 deeper forms. With electrons kept at the defect, 39 levels moved by 0.05 eV (root mean square; 4% of that gap), and 81 formation energies by 0.06, but 20 others, in which more than five atoms move over 0.5 Å, by 0.18 (15%). At the same structures, 16 r²SCAN levels differed in VASP by 0.04 eV, and 40 formation energies by 0.07 (root mean squares; 3 and 5% of the gap). From each method's conduction edge, 29 levels lay on average 0.57 eV higher in r²SCAN than in the RPA with G₀W₀'s edge, and 0.40 higher in HSE06 (19 and 14% of G₀W₀'s gap). DD-PBE0's and HISS's differed from the RPA's by 2 and 5% of it (root mean squares), though their gaps are 17% wider.", "lab_check": "We found no measured energy of H₂ in such a film, so that is unchecked. In crystalline ZnO, r²SCAN's harmonic H–H stretch was 1.4% under the one that measured lines imply.", "cell": {"atoms": "In60 Ga6 Zn6 O105", "side_Å": 13.31, "film's_density_g/cm³": 6.57}, "site": "cell 6, site 116, an O that was chosen beside its cell's widest void", "cell's_gap_eV": {"r²SCAN": 1.04, "HSE06": 2.03, "DD-PBE0": 2.72, "HISS": 2.94, "HSE06, relaxed": 2.1}, "charges": [{"charge": "0", "starting_structures": "33, of which 4 went to another place or bonding", "hydrogen_is": "H₂", "hydrogen": [{"nearest_O_Å": 2.305, "other_H_Å": 0.749, "Bader_charge_e": -0.09}, {"nearest_O_Å": 2.16, "other_H_Å": 0.749, "Bader_charge_e": 0.07}], "from_the_chosen_site_Å": 2.38, "film's_change": {"furthest_move": "O by 0.09 Å"}, "atoms_within_3.5_Å_xyz": "H -0.14 0.14 0.32; H 0.14 -0.14 -0.32; O 1.23 -1.71 -1.32; Zn -0.27 -1.27 2.14; O 1.10 1.28 -1.94; O -1.15 0.45 2.37; O -1.75 2.22 -0.63; In 0.21 2.86 -0.82; O 1.03 2.63 1.12; O 1.69 -1.47 2.07; In -2.60 1.25 1.01; O -0.84 -2.82 1.09; O -3.08 -0.54 -0.21; In 2.81 -1.50 0.00; O 3.27 0.59 0.39", "H's_wavenumbers_cm⁻¹": [4252, 552, 545, 471, 332, 166], "formation_energy_eV": {"r²SCAN": 0.14, "HSE06": 0.25, "DD-PBE0": 0.24, "HISS": 0.2, "HSE06, relaxed": 0.26}, "to_add_for_a_free_energy_eV": {"for its H, against 0.05 bar of H₂": {"100 °C": 0.58, "250 °C": 0.78, "400 °C": 0.98}}}], "note_on_the_runs": "A run of rough relaxations has up to four, with the time of all and the steps of the longest.", "run_times": ["rough r²SCAN relaxations of a search, in our DFT code, 11 runs (177 to 179 atoms): 33 to 516 s each on 8 vCPUs (AMD EPYC, Intel Xeon).", "relaxations with a learned potential, and not DFT (179 atoms): 6 s on one shared H100.", "r²SCAN relaxation and single point, in our DFT code (179 atoms): 193 s on 8 vCPUs (AMD EPYC).", "single points in HSE06, DD-PBE0, HISS, with the search for lower states, in our DFT code (179 atoms): 851 s on 16 vCPUs (AMD EPYC).", "HSE06 relaxation and single point, in our DFT code (179 atoms): 478 s on 16 vCPUs (AMD EPYC).", "r²SCAN force constants by finite differences, in our DFT code (179 atoms): 671 s on 8 vCPUs (Intel Xeon).", "the molecule H₂ in each method, in our DFT code (2 atoms): 65 s on one H200.", "r²SCAN relaxation and single point, in our DFT code (177 atoms): 12 s on one H200.", "single points in HSE06, DD-PBE0, HISS, with the search for lower states, in our DFT code (177 atoms): 38 s on one H200.", "HSE06 relaxation and single point, in our DFT code (177 atoms): 21 s on one H200.", "single points in r²SCAN, HSE06, DD-PBE0, HISS, with the search for lower states, in our DFT code (177 atoms): 131 s on one H200.", "single points in HSE06, with the search for lower states, in our DFT code (177 atoms): 39 s on one H200."]}